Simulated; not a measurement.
{"formula": "V3Ir7", "space_group": "C2/m", "property": "orbital make-up of the electronic states", "method": {"name": "r²SCAN, with Löwdin's projections of the states", "program": "our DFT code", "known_error": "In our tests on 61 crystals, our DFT code and VASP agreed within 0.05 eV on a centre and 1 point on a share nine times in ten, but another choice of orbitals often changes a share by 10 to 60% of itself, and typically moves a centre by 0.1 eV, or by 0.3 for an early metal's d and 0.7 for a metal's p."}, "notes": ["Our DFT code projects the states on free atoms' orbitals, made orthogonal by Löwdin's method, and our own script averages over energy, so counts and shares are approximate.", "A shell's centre is the mean energy of the middle 80% of its filled states, over all its element's atoms, and its marks are the means around their 10% and 90% points. Its count includes its share of the bonds, so a formally empty shell has one too.", "Energies are from the Fermi level, and states are counted down to −12 eV, or −17 for V 3d. A shell may have gaps between its marks, so its centre is a mean and needn't be a level. Weight in a distant band can pull a mark far out, and the centre too.", "Densities of states are of both spins, and are converged to about 5%, except beside narrow peaks and in dips. Those at the Fermi level are averaged over about 0.1 eV, so beside a steep edge they take in its tail.", "The rest of the states lies in shells that aren't named, such as most elements' outer s, or in no orbital, as between the atoms. Most metals' empty p shells aren't projected on, so their neighbours' counts and shares take in part of that weight.", "These states are calculated without spin–orbit coupling, which would split Ir 5d."], "structure": {"cell": {"a": 13.83, "b": 3.808, "c": 5.379, "beta": 102.57}, "sites": [["V", "2a", 0, 0, 0], ["V", "4i", 0.195, 0, 0.6124], ["Ir", "2c", 0, 0, 0.5], ["Ir", "4i", 0.203, 0, 0.1132], ["Ir", "4i", 0.398, 0, 0.6948], ["Ir", "4i", 0.4004, 0, 0.1983]], "relaxed_in": "r²SCAN", "starting_structure": "a calculated one from the Alexandria database"}, "values": {"filled_shells": {"V 3d": {"electrons_per_atom": 3.8, "centre_eV": -2.63, "lower_mark_eV": -5.9, "upper_mark_eV": -0.5}, "Ir 5d": {"electrons_per_atom": 7.9, "centre_eV": -3.84, "lower_mark_eV": -6.4, "upper_mark_eV": -1.2}}, "states_at_the_fermi_level_per_eV_per_atom": 0.68, "mean_states_per_eV_per_atom_in_ranges_from_the_fermi_level": {"−1.5 to 0 eV": 0.82, "−0.3 to 0 eV": 0.58, "0 to 0.3 eV": 0.84, "0 to 1.5 eV": 1.15}, "shares_at_the_fermi_level_percent": {"V 3d": 49, "Ir 5d": 45, "the rest": 6}, "states_at_the_fermi_level_per_eV_per_atom_of_its_element": {"V 3d": 1.11, "Ir 5d": 0.44}}, "ground_state": {"method": "r²SCAN", "program": "our DFT code", "energy_above_hull_meV_per_atom": 48, "magnetic_order": "none"}, "notes_on_the_results": {"notes": ["Within 1.5 eV of the Fermi level the density of states, per eV and atom and averaged over about 0.1 eV, is highest (1.46) at the upper end of that range. Within 1.5 eV of the Fermi level it is lowest (0.56) at −0.15 eV."]}, "run_times": {"this_property": ["Our DFT code, r²SCAN single point with density of states (10 atoms, 700 k-points, 4,212-point k-mesh for the density of states): 85 s on 16 vCPUs (AMD EPYC)."]}}